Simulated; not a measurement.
{"formula": "Ba5SrAs4", "space_group": "Immm", "property": "orbital make-up of the electronic states", "method": {"name": "r²SCAN+rVV10, with Löwdin's projections of the states", "program": "our DFT code", "known_error": "In our tests on 61 crystals, our DFT code and VASP agreed within 0.05 eV on a centre and 1 point on a share nine times in ten, but another choice of orbitals often changes a share by 10 to 60% of itself, and typically moves a centre by 0.1 eV, or by 0.3 for an early metal's d and 0.7 for a metal's p."}, "notes": ["Our DFT code projects the states on free atoms' orbitals, made orthogonal by Löwdin's method, and our own script averages over energy, so counts and shares are approximate.", "A shell's centre is the mean energy of the middle 80% of its filled states, over all its element's atoms, and its marks are the means around their 10% and 90% points. Its count includes its share of the bonds, so a formally empty shell has one too.", "Energies are from the Fermi level, and states are counted down to −17 eV. A shell may have gaps between its marks, so its centre is a mean and needn't be a level. Weight in a distant band can pull a mark far out, and the centre too.", "Densities of states are of both spins, and are converged to about 5%, except beside narrow peaks and in dips. Those at the Fermi level are averaged over about 0.1 eV, so beside a steep edge they take in its tail.", "The rest of the states lies in shells that aren't named, such as most elements' outer s, or in no orbital, as between the atoms. Most metals' empty p shells aren't projected on, so their neighbours' counts and shares take in part of that weight.", "The empty d shells of Ba and Sr are projected on for the shares, and not for the counts.", "The d shells of Ba and Sr are wide enough to take in part of the neighbours' states, so their weight at the Fermi level can be too high.", "These states are calculated without spin–orbit coupling, which would split Ba 5p."], "caution": "The crystal's structure or ground state is in some doubt; see the notes after the results.", "structure": {"cell": {"a": 4.786, "b": 8.962, "c": 19.07}, "sites": [["Ba", "2a", 0, 0, 0], ["Ba", "8l", 0, 0.2269, 0.3344], ["Sr", "2d", 0.5, 0, 0.5], ["As", "4h", 0, 0.2466, 0.5], ["As", "4j", 0.5, 0, 0.2893]], "relaxed_in": "r²SCAN+rVV10", "starting_structure": "a calculated one from the Alexandria database"}, "values": {"filled_shells": {"Ba 5p": {"electrons_per_atom": 6.0, "centre_eV": -13.88, "lower_mark_eV": -14.2, "upper_mark_eV": -13.5}, "As 4s": {"electrons_per_atom": 1.8, "centre_eV": -9.41, "lower_mark_eV": -10.5, "upper_mark_eV": -9.1}, "As 4p": {"electrons_per_atom": 5.0, "centre_eV": -1.46, "lower_mark_eV": -2.2, "upper_mark_eV": -0.8}}, "states_at_the_fermi_level_per_eV_per_atom": 0.02, "mean_states_per_eV_per_atom_in_ranges_from_the_fermi_level": {"−1.5 to 0 eV": 0.85, "−0.3 to 0 eV": 0.069, "0 to 0.3 eV": 0.018, "0 to 1.5 eV": 0.55}, "shares_at_the_fermi_level_percent": {"As 4p": 74, "Ba 5d": 12, "As 4s": 2, "Sr 4d": 2, "the rest": 10}, "states_at_the_fermi_level_per_eV_per_atom_of_its_element": {"Ba 5d": 0.005, "Sr 4d": 0.003, "As 4s": 0.001, "As 4p": 0.037}}, "ground_state": {"method": "r²SCAN+rVV10", "program": "our DFT code", "energy_above_hull_meV_per_atom": 106, "magnetic_order": "none"}, "notes_on_the_results": {"notes": ["Within 1.5 eV of the Fermi level the density of states, per eV and atom and averaged over about 0.1 eV, is highest (2.16) at −1.20 eV. It stays above half of that from −2.23 to −0.98 eV, which reaches beyond those 1.5 eV. Within 1.5 eV of the Fermi level it is lowest (0.015) at +0.10 eV.", "The remaining notes are on the crystal's structure and ground state.", "The ground state's bands, in r²SCAN+rVV10, touch or overlap only slightly, and that functional can close a real gap."]}, "run_times": {"this_property": ["Our DFT code, r²SCAN+rVV10 single point with density of states, 2 runs (10 atoms, 8×8×8 k-mesh, 14×14×14 k-mesh for the density of states): 91 to 96 s each on 16 vCPUs (AMD EPYC).", "Of these, the runs added for the analysis of the shells (methods run: r²SCAN+rVV10) used 26 vCPU-minutes.", "Of these, the runs added for the analysis of the Fermi level (methods run: r²SCAN+rVV10) used 24 vCPU-minutes.", "A calculation may also rest on runs that weren't added for it."]}}